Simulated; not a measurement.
{"formula": "SrS3", "space_group": "P-42_1m", "property": "electric field gradients and quadrupole couplings", "method": {"name": "r²SCAN", "program": "dft", "known_error": "In our tests on 74 crystals, 83 quadrupole couplings of various elements lay typically 10% from the measured ones, and within 25% four times in five, though small ones can be far off."}, "notes": ["The gradients are for atoms at rest. Vzz is the tensor's principal value of largest size. A coupling is the size of eQVzz/h, for the isotope's tabulated quadrupole moment Q (Stone, IAEA, INDC(NDS)-0833, 2021). A site's number counts its element's sites in the structure's order.", "The remaining notes are on the crystal's structure and ground state.", "The gap in r²SCAN is typically 20 to 30% too narrow, by our tests."], "caution": "The crystal's structure or ground state is in some doubt; see the notes after the results.", "structure": {"cell": {"a": 6.752, "c": 3.96}, "sites": [["Sr", "2a", 0, 0, 0], ["S", "2c", 0, 0.5, 0.1937], ["S", "4e", 0.1847, 0.6847, 0.4736]], "relaxed_in": "r²SCAN", "starting_structure": "a calculated one from the Materials Cloud three-dimensional crystals database, as copied in the data set Massive Atomic Diversity"}, "values": {"sites": {"Sr": {"Vzz_1e21_V_per_m2": -1.57, "asymmetry": 0.0, "isotope": "87Sr", "quadrupole_coupling_size_MHz": 11.6, "highest_NQR_line_MHz": 1.93}, "S1": {"Vzz_1e21_V_per_m2": -26.1, "asymmetry": 0.6, "Vzz_axis": "at right angles to c", "isotope": "33S", "quadrupole_coupling_size_MHz": 43.7, "highest_NQR_line_MHz": 23.1}, "S2": {"Vzz_1e21_V_per_m2": 25.2, "asymmetry": 0.11, "Vzz_axis": "towards a neighbouring S", "isotope": "33S", "quadrupole_coupling_size_MHz": 42.4, "highest_NQR_line_MHz": 21.2}}}, "ground_state": {"method": "r²SCAN", "program": "dft", "energy_above_hull_meV_per_atom": 40, "magnetic_order": "none"}, "notes_on_the_results": {"notes": ["By Löwdin's projections, S1's p orbital along the axis of Vzz holds 1.80 electrons, and the two across it 1.15 each on average; S2's p orbital along the axis of Vzz holds 1.05 electrons, and the two across it 1.72 each on average. These counts move charge from anions to cations, so they compare only between sites with like neighbours, and to about 0.03 electron. They can explain a change of tens of percent in a gradient, but no smaller one.", "The remaining notes are on the crystal's structure and ground state.", "Another structure of this formula, one from the Materials Project in space group Aea2, lies 7 meV per atom below the crystal."]}, "run_times": {"this_property": ["r²SCAN single point with electric field gradients (8 atoms, 216 k-points): 7 s on 4 vCPUs (AMD EPYC).", "r²SCAN single point (8 atoms, 216 k-points): 8 s on 4 vCPUs (AMD EPYC).", "Together these used 60 vCPU-seconds."]}}